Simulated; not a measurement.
{"material": "amorphous SiO₂/largely crystalline HfO₂ with an oxide layer of 50% U and 50% Zr", "family": "dipole layers between amorphous silica and largely crystalline hafnia", "design": {"dopant": "U", "codopant": "Zr", "share": 50}, "added_cations_1e14_per_cm2": {"U": 3.63, "Zr": 3.63}, "method": "Learned potentials made this structure. NEP89 quenched the two films, and PET-MAD relaxed them, and then, with every mass set to 25 u, melted the middle of the stack at 5000 K, held it at 3200 K for 4.5 ps, cooled it to 1400 K in 9 ps and then to 100 K, and relaxed it. r²SCAN at 500 eV (PAW, Γ point, dipole correction) then relaxed it for up to 12 steps, towards 0.12 eV/Å. Atoms tagged 0 stayed where the potentials put them, and those tagged 2 moved as one body. The undoped stacks' and crystalline oxides' values were calculated beforehand in the DFT code, with the same PAW files. A threshold shift is the vacuum step of a blank, which is the same stack with a layer of HfO₂, less this stack's.", "check_against_measurements": "This method missed its check: for six elements, differences between mean shifts were 0.32 V off, where 0.25 was allowed and predicting no change gives 0.44. That supports a large change's direction, and not its size. The other quantities are unchecked. No measured shift was compared for U. No measured shift was compared for Zr.", "limits": "There is no silicon channel, gate metal or fixed charge, and the layer was put at the interface by hand. The potentials have no explicit long-range electrostatics. PET-MAD's energies favour large dipoles more than r²SCAN's do, so it probably exaggerates differences between layers. The slab's free faces can set its gap. The melt's height is fixed by an assumed volume for each oxide, which the added thickness mostly repeats.", "note": "This is one small glass. Its step scatters from glass to glass by 0.6 to 1.2 V, depending on the layer, so only the mean of many is a prediction. A state's shares are as the DFT code divides it among the atoms, and another division would give other shares.", "zero_of_the_shifts": "The blank only adds HfO₂ to HfO₂, which should shift nothing, yet its vacuum step lies 0.26 ± 0.05 V from that of the stack with no layer, for an unknown cause. So the zero of these shifts is unsure by about that much, and those from the blank were mostly more negative than the measured ones. This layer's mean shift is negative from the blank and positive from the stack with no layer, so the calculation doesn't show which way it moves a threshold.", "threshold_shift_of_all_cells_V": {"mean": -0.184, "standard_error": 0.067, "cells": 123, "mean_from_the_stack_with_no_layer": 0.084}, "r2SCAN": {"vacuum_step_hafnia_less_silica_eV": -1.686, "slab_gap_eV": 1.845, "highest_filled_state_shares": {"Si": 0.0, "O": 0.86, "Hf": 0.02, "U": 0.11, "Zr": 0.01}, "lowest_empty_state_shares": {"Si": 0.0, "O": 0.09, "Hf": 0.0, "U": 0.9, "Zr": 0.0}, "threshold_shift_V": -0.155, "largest_force_left_eV_per_angstrom": 0.076, "dopants": {"U": {"effective_coordination_number": 4.78, "oxygen_bond_angstrom": 2.038, "share_of_its_oxygens_on_Si": 0.16, "share_of_its_oxygens_on_Hf": 0.53}, "Zr": {"effective_coordination_number": 5.57, "oxygen_bond_angstrom": 2.1, "share_of_its_oxygens_on_Si": 0.3, "share_of_its_oxygens_on_Hf": 0.61}}, "Si_O_Si_bridges": 43, "oxygens_on_one_Si": 10, "O_O_bonds": 0}, "structure_from_the_learned_potentials": {"cell_angstrom": [10.5, 10.5, 30.0], "elements": "Si O O O O Si Si O O O Si O Si O O Si Si O Si Si O O O O O O O Si O O Si O O O O O O O Si O Si Si O O Si O Si O O O O Si O O O O Si O O O Si O O Si O O Si O O Si Si Si O O O O Hf O O Hf Hf O O O O O Hf O O O O O Hf O O O Hf O O O O O O Hf O O Hf Hf Hf O O O O O Hf O O Hf Hf Hf O O Hf O O Hf O O O O Hf Hf O O Hf O Hf O Hf Hf O Hf Hf O O O U O O Zr O O Zr O O Zr O U O O O O O Zr U O O O O O O U", "tags": "1111101001001000110101010100110100111100100110101001001000011110010110111121112112111211121211222122111121221212211111122222212121221122221222221111111111111111111111111111", "positions_angstrom": [[9.201, 4.522, 11.664], [8.992, 9.412, 12.529], [1.386, 8.943, 12.372], [8.696, 1.564, 15.508], [8.04, 4.652, 12.774], [1.683, 9.349, 5.992], [9.121, 6.965, 9.674], [3.358, 4.165, 8.588], [4.925, 0.256, 5.75], [8.453, 8.362, 10.224], [9.61, 0.079, 6.176], [5.833, 0.377, 8.216], [3.32, 1.945, 11.534], [0.012, 7.313, 8.868], [5.95, 8.423, 5.42], [5.747, 9.278, 8.486], [8.211, 2.032, 10.077], [2.73, 3.378, 12.037], [7.364, 8.308, 6.264], [6.268, 1.162, 11.978], [2.105, 6.207, 7.835], [0.134, 4.04, 12.313], [8.967, 1.576, 5.998], [7.103, 1.482, 13.328], [4.511, 8.769, 7.541], [5.469, 8.574, 9.896], [7.072, 8.589, 7.848], [4.584, 9.181, 5.947], [8.824, 0.567, 10.462], [2.998, 9.071, 10.304], [1.116, 0.447, 8.297], [4.716, 1.5, 12.232], [8.209, 4.13, 6.688], [3.106, 8.949, 5.269], [2.214, 10.057, 15.336], [1.765, 5.677, 13.1], [6.737, 2.11, 10.748], [6.695, 10.132, 11.543], [8.014, 2.541, 6.92], [8.266, 6.064, 8.589], [8.237, 9.702, 11.144], [0.682, 6.831, 7.464], [0.907, 7.991, 6.385], [2.294, 0.764, 11.885], [4.699, 7.634, 13.71], [1.533, 2.036, 8.282], [7.353, 0.963, 14.836], [8.243, 2.182, 8.492], [1.641, 5.099, 10.356], [2.145, 10.183, 7.304], [6.48, 2.259, 6.512], [1.863, 9.883, 11.136], [10.131, 0.107, 7.734], [10.202, 5.732, 6.808], [5.654, 6.344, 13.589], [7.892, 6.78, 6.095], [8.597, 5.654, 7.039], [3.987, 2.076, 7.322], [8.492, 9.428, 5.857], [9.37, 5.974, 10.932], [1.637, 4.599, 11.918], [3.741, 6.53, 9.878], [8.982, 3.341, 10.59], [5.31, 1.259, 6.954], [0.48, 10.253, 5.298], [3.563, 1.967, 9.93], [3.064, 2.584, 8.52], [1.014, 10.405, 9.83], [4.282, 7.921, 12.176], [2.675, 5.5, 9.155], [4.119, 7.958, 10.572], [8.773, 8.853, 14.024], [1.984, 8.388, 19.07], [5.624, 5.46, 19.27], [2.046, 9.319, 22.917], [0.459, 4.789, 17.304], [7.318, 9.407, 19.439], [2.372, 0.405, 18.808], [9.044, 9.319, 22.916], [3.14, 6.456, 16.713], [2.078, 6.886, 20.55], [3.796, 8.993, 24.73], [8.714, 2.661, 18.837], [7.148, 2.761, 20.791], [0.477, 0.184, 20.976], [2.042, 1.346, 22.716], [8.849, 1.656, 20.686], [0.433, 5.426, 20.853], [5.494, 0.142, 19.135], [5.545, 4.067, 22.916], [0.163, 2.73, 20.632], [9.046, 4.071, 22.919], [5.664, 6.87, 20.647], [0.308, 7.94, 20.893], [3.795, 1.3, 24.67], [0.294, 6.552, 24.681], [3.797, 10.432, 23.199], [6.642, 6.905, 16.149], [7.295, 6.551, 24.675], [2.046, 4.071, 22.914], [7.366, 7.975, 20.943], [7.243, 0.23, 21.089], [3.721, 0.18, 21.024], [3.886, 9.297, 19.171], [0.298, 3.741, 24.729], [3.722, 5.469, 21.063], [5.545, 7.846, 24.306], [0.294, 10.434, 23.2], [7.21, 4.175, 19.219], [7.294, 3.741, 24.731], [9.023, 0.212, 19.332], [0.294, 8.994, 24.729], [9.043, 1.347, 22.719], [8.968, 5.305, 19.13], [5.466, 3.145, 16.616], [3.543, 2.008, 16.665], [1.163, 2.495, 15.215], [5.446, 1.558, 20.556], [9.076, 6.783, 20.595], [9.044, 7.847, 24.307], [9.046, 6.598, 22.722], [3.796, 6.551, 24.678], [5.544, 2.595, 24.305], [5.543, 1.346, 22.72], [0.295, 1.301, 24.672], [2.144, 1.539, 20.544], [7.293, 8.992, 24.73], [2.688, 4.689, 15.398], [5.543, 6.594, 22.722], [5.422, 2.879, 18.814], [9.045, 2.596, 24.305], [2.044, 7.848, 24.31], [3.818, 2.74, 20.824], [7.35, 5.459, 21.094], [0.296, 5.186, 23.207], [5.546, 9.317, 22.914], [3.796, 5.184, 23.205], [7.296, 1.3, 24.677], [0.255, 9.374, 19.371], [7.296, 5.183, 23.204], [2.044, 6.598, 22.725], [2.045, 2.596, 24.302], [7.296, 10.434, 23.203], [3.795, 3.742, 24.73], [5.777, 8.168, 18.953], [3.883, 7.982, 20.705], [0.897, 4.719, 15.024], [6.126, 1.316, 15.83], [7.487, 9.856, 17.412], [1.583, 8.454, 14.345], [0.134, 10.255, 17.319], [9.081, 8.204, 19.095], [3.87, 4.323, 19.314], [9.54, 4.908, 14.966], [10.186, 8.81, 14.751], [9.054, 1.025, 17.379], [5.358, 8.865, 14.516], [1.82, 1.147, 16.617], [0.268, 2.218, 17.621], [2.122, 3.133, 19.086], [3.406, 7.307, 14.65], [8.215, 7.311, 13.992], [7.111, 4.032, 17.23], [6.027, 8.722, 16.41], [7.287, 5.577, 14.547], [4.044, 8.301, 17.191], [4.246, 4.767, 17.212], [1.332, 6.824, 15.844], [2.49, 5.879, 18.755], [6.099, 4.064, 14.864], [7.679, 9.815, 14.788], [0.214, 4.002, 18.993]]}, "structure_after_r2SCAN": {"cell_angstrom": [10.5, 10.5, 30.0], "elements": "Si O O O O Si Si O O O Si O Si O O Si Si O Si Si O O O O O O O Si O O Si O O O O O O O Si O Si Si O O Si O Si O O O O Si O O O O Si O O O Si O O Si O O Si O O Si Si Si O O O O Hf O O Hf Hf O O O O O Hf O O O O O Hf O O O Hf O O O O O O Hf O O Hf Hf Hf O O O O O Hf O O Hf Hf Hf O O Hf O O Hf O O O O Hf Hf O O Hf O Hf O Hf Hf O Hf Hf O O O U O O Zr O O Zr O O Zr O U O O O O O Zr U O O O O O O U", "tags": "1111101001001000110101010100110100111100100110101001001000011110010110111121112112111211121211222122111121221212211111122222212121221122221222221111111111111111111111111111", "positions_angstrom": [[9.368, 4.431, 11.615], [9.136, 9.278, 12.406], [1.49, 8.853, 12.195], [9.034, 1.287, 15.294], [8.201, 4.415, 12.73], [1.683, 9.349, 5.992], [9.14, 6.917, 9.668], [3.358, 4.165, 8.588], [4.925, 0.256, 5.75], [8.435, 8.285, 10.188], [9.61, 0.079, 6.176], [5.833, 0.377, 8.216], [3.41, 1.972, 11.539], [0.012, 7.313, 8.868], [5.95, 8.423, 5.42], [5.747, 9.278, 8.486], [8.335, 1.984, 10.061], [2.847, 3.446, 12.031], [7.364, 8.308, 6.264], [6.374, 1.12, 11.941], [2.105, 6.207, 7.835], [0.313, 4.083, 12.345], [8.967, 1.576, 5.998], [7.291, 1.303, 13.262], [4.511, 8.769, 7.541], [5.548, 8.492, 9.875], [7.072, 8.589, 7.848], [4.584, 9.181, 5.947], [8.905, 0.495, 10.405], [3.188, 9.186, 10.292], [1.116, 0.447, 8.297], [4.83, 1.524, 12.21], [8.209, 4.13, 6.688], [3.106, 8.949, 5.269], [2.505, 9.648, 14.988], [1.89, 5.889, 12.932], [6.888, 2.12, 10.776], [6.76, 10.09, 11.464], [8.014, 2.541, 6.92], [8.266, 6.064, 8.589], [8.301, 9.638, 11.079], [0.682, 6.831, 7.464], [0.907, 7.991, 6.385], [2.378, 0.783, 11.891], [4.996, 7.451, 13.597], [1.533, 2.036, 8.282], [7.667, 0.672, 14.692], [8.243, 2.182, 8.492], [1.614, 5.08, 10.302], [2.145, 10.183, 7.304], [6.48, 2.259, 6.512], [1.976, 9.916, 11.087], [10.131, 0.107, 7.734], [10.202, 5.732, 6.808], [5.999, 6.212, 13.37], [7.892, 6.78, 6.095], [8.597, 5.654, 7.039], [3.987, 2.076, 7.322], [8.492, 9.428, 5.857], [9.423, 5.896, 10.91], [1.775, 4.687, 11.859], [3.71, 6.535, 9.9], [9.243, 3.213, 10.576], [5.31, 1.259, 6.954], [0.48, 10.253, 5.298], [3.594, 1.986, 9.932], [3.064, 2.584, 8.52], [1.074, 10.398, 9.821], [4.332, 7.823, 12.166], [2.675, 5.5, 9.155], [4.182, 7.952, 10.554], [9.049, 8.555, 13.839], [2.434, 8.05, 18.79], [6.043, 5.162, 18.93], [2.521, 8.981, 22.602], [0.917, 4.401, 17.051], [7.8, 9.088, 19.179], [2.824, 0.078, 18.502], [9.52, 8.981, 22.601], [3.446, 6.195, 16.479], [2.536, 6.576, 20.279], [4.272, 8.655, 24.415], [9.16, 2.386, 18.5], [7.565, 2.484, 20.427], [1.009, -0.185, 20.679], [2.517, 1.008, 22.401], [9.244, 1.389, 20.401], [0.854, 5.075, 20.586], [5.935, -0.162, 18.803], [6.02, 3.729, 22.601], [0.593, 2.376, 20.371], [9.521, 3.733, 22.604], [6.122, 6.551, 20.336], [0.751, 7.6, 20.596], [4.27, 0.962, 24.355], [0.77, 6.214, 24.366], [4.272, 10.094, 22.884], [6.882, 6.676, 15.956], [7.771, 6.213, 24.36], [2.522, 3.733, 22.599], [7.83, 7.657, 20.669], [7.689, -0.061, 20.776], [4.19, -0.142, 20.716], [4.317, 9.002, 18.914], [0.773, 3.403, 24.414], [4.194, 5.151, 20.76], [6.02, 7.509, 23.991], [0.77, 10.096, 22.885], [7.641, 3.9, 18.818], [7.769, 3.403, 24.416], [9.519, -0.081, 19.089], [0.77, 8.657, 24.414], [9.518, 1.009, 22.404], [9.438, 4.988, 18.792], [5.74, 2.849, 16.318], [3.881, 1.672, 16.27], [1.468, 2.189, 14.964], [5.893, 1.245, 20.234], [9.52, 6.454, 20.287], [9.52, 7.509, 23.992], [9.522, 6.26, 22.407], [4.272, 6.213, 24.363], [6.02, 2.257, 23.99], [6.018, 1.008, 22.404], [0.77, 0.963, 24.357], [2.595, 1.199, 20.246], [7.769, 8.654, 24.415], [2.942, 4.372, 15.016], [6.018, 6.256, 22.407], [5.851, 2.588, 18.455], [9.521, 2.258, 23.99], [2.52, 7.51, 23.995], [4.285, 2.42, 20.511], [7.809, 5.134, 20.739], [0.771, 4.848, 22.892], [6.022, 8.979, 22.599], [4.272, 4.847, 22.89], [7.771, 0.962, 24.362], [0.719, 9.042, 19.088], [7.771, 4.845, 22.889], [2.519, 6.26, 22.41], [2.521, 2.258, 23.987], [7.772, 10.096, 22.888], [4.27, 3.404, 24.415], [6.249, 7.876, 18.665], [4.341, 7.656, 20.419], [1.135, 4.364, 14.839], [6.466, 0.977, 15.73], [7.963, 9.587, 17.186], [1.832, 7.945, 13.962], [0.556, 9.88, 16.994], [9.531, 7.891, 18.8], [4.287, 4.013, 19.032], [9.798, 4.634, 14.908], [10.49, 8.422, 14.503], [9.492, 0.706, 17.128], [5.63, 8.695, 14.392], [2.194, 0.703, 16.26], [0.768, 1.81, 17.391], [2.556, 2.805, 18.843], [3.771, 6.988, 14.564], [8.49, 7.017, 13.823], [7.441, 3.859, 16.8], [6.376, 8.553, 16.251], [7.504, 5.313, 14.484], [4.414, 8.036, 16.988], [4.515, 4.455, 16.926], [1.619, 6.468, 15.691], [2.817, 5.507, 18.534], [6.193, 3.841, 14.575], [7.981, 9.522, 14.651], [0.679, 3.685, 18.768]]}, "run_times": ["melt and quench of 2 cells with the learned potential PET-MAD, 64 runs (172 atoms): 4,223 to 6,069 s each on 4 vCPUs (AMD EPYC).", "r²SCAN relaxation, 127 runs (172 atoms): 439 to 5,403 s each on 16 vCPUs (AMD EPYC, Intel Xeon).", "HSE06 single point, 4 runs (172 atoms): 706 to 1,193 s each on 16 vCPUs (AMD EPYC, Intel Xeon)."]}